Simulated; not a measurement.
{"series": "Guests making the same hops into vacancies of amorphous Ru₈₀P₂₀, in which only the guest changes", "guest": "Au", "host": "amorphous Ru₈₀P₂₀", "what": "One Au atom on a site of Ru, hopping into a vacancy of that site's element beside it. A real glass needn't diffuse by vacancies, which can close up, above all when it's warm.", "method": "Plane-wave PAW DFT in our DFT code, in neutral cells at the host's own lattice, with a Gaussian smearing of 0.1 eV and no vibrational terms. r²SCAN relaxed the atoms to about 0.025 eV/Å, and ran climbing-image elastic bands to 0.06, at the one k-point (¼, ¼, ¼) and without the program's default test that a top has only one unstable direction. Its energies are single points with a search for lower electronic states, on a shifted 2×2×2 mesh, with a smooth cutoff centred on 510 eV, and are extrapolated to no smearing. PBEsol and RPBE have the same structures, scaled to the host's volume in that functional, with no relaxation or search of their own, so a very low barrier can come out negative. They start from r²SCAN's state, or for a foreign guest from V to Ni afresh, with a moment on it.", "search": "The learned potential PET-MAD-S 1.6 tried 96 random vacancies, each with up to three of its nearest like atoms. 89 stayed open at both ends of a hop with a barrier, and each took its easiest such hop. r²SCAN ran 12 of them for the host's own atom, and these are among those that it confirmed. So they aren't a fair sample of all its sites, and probably favour that atom over a guest. A guest starts from that atom's band. The potential also relaxed three bowed paths for it, and r²SCAN ran the lowest that went another way, if that was about as low. Other neighbours' hops, and the vacancy's way back round the guest, weren't tried.", "definitions": "The substitution energy is that of exchanging a host atom for the guest, with both elements as reservoirs. It and the binding count from any lower state to which the host relaxed once its atom was put back (host_settled_by_eV). A vacancy's formation energy is against its own element too. The binding is positive where the guest makes the vacancy cheaper to form. The barrier is the path's top over its start. The activation over the host's own atom is the guest's barrier, less that atom's on the same hop and less the binding. An element's reference is its crystal, relaxed in each functional: face-centred cubic Au; hexagonal close-packed Ru. A rate is (kT/h) exp(−barrier/kT), with that prefactor assumed, for a guest that is already at the start. It ignores the hop back, and so is no rate of diffusion. Neighbours lie within 0.45 Å of the sum of the two covalent radii. Charges and volumes are Bader's, and are null where the program warned of unstable basins at or beside the guest, and for Be, whose charges proved erratic. Moments are Hirshfeld's, and in a host that is otherwise no magnet a small one on the cell alone may be an artefact. atoms_near lists those within 3.6 Å of the guest, by their x, y and z from it in Å. band is at the one k-point, and gives each image's distance of the guest from its start in Å, and its energy in eV. Of the other bands, an unfinished one was usually stopped as too high, so its top is no saddle, and one to no well ends under 0.05 eV below its top. band's_warnings are the program's own codes. estimated_change_at_a_relaxed_volume_eV comes from the pressures and the bulk modulus, and isn't included in any value.", "lab_check": "This missed its check. In 16 cases in Pd–Cu–Si and Fe–Ni–B glasses, changes between guests in the main method's mean activation over the host's own atom were set against those in measured activation energies of diffusion (as tabulated by Faupel et al., Rev. Mod. Phys., 2003). They were off by a mean of 0.92 eV, or 105% of their measured size, and 20 of the 45 over 0.3 eV had the right sign. No barrier, binding, substitution energy or vacancy's energy was checked by itself.", "known_errors": "Sites differ, and one guest's barriers in one host scatter by a median 60% of their mean. A missed path leaves a barrier too high. Twice as many bowed paths from another seed moved 48 barriers by a mean of 0.000 eV (0.0% of their mean size). Going from the one k-point to the mesh moved 1309 barriers of voids and vacancies by a mean of 0.05 eV (5% of their mean size), and a 3×3×3 mesh then moved 16 voids' barriers by a mean of 0.02 eV (1% of their mean size). VASP's r²SCAN, on the same structures, differed from 23 barriers by a mean of 0.005 eV (0.5% of their mean size). The test of a top's order left 13 voids' barriers unchanged, 12 of them in metallic glasses. Three more, in trial cells of nitrides, gave no comparison, as the repeat found a lower start. No larger cell was tried.", "the_host": {"cells": "3 periodic cells with no surface, chosen from four or five for a low energy and no strong Bragg peak, though so small a cell can be partly ordered or demixed. Learned potentials quenched them from the melt (NEP89, under 1 GPa, at about 2 and 40 K/ps). The learned PET-MAD-S 1.6 annealed each briefly and kept whichever of 500 or more local disturbances, swaps of unlike atoms among them, lowered it, and r²SCAN relaxed it to about zero stress. Such a glass can still settle further, and a deposited film can be more porous, less pure or crystalline.", "atoms_in_a_cell": {"P": 20, "Ru": 80}, "in_r²SCAN_without_spin": {"density_g_cm3": 10.66, "one_cell's_rough_bulk_modulus_GPa": 290, "states_at_the_Fermi_level_per_eV_and_atom": 0.82, "mean_Bader_charges_e": {"Ru": 0.04}}}, "over_the_hops": {"on_Ru_sites": {"substitution_energy_eV": {"count": 4, "mean": {"PBEsol": 0.78, "RPBE": 0.83}, "r²SCAN's_range": [0.7, 1.09], "r²SCAN's_standard_error": 0.09, "methods'_agreement_beyond_0.05_eV": {"on_each_member's_sign": {"agree": 4, "disagree": 0}, "on_each_pair's_order": {"agree": 5, "disagree": 0, "too_close_to_tell": 1}}}, "binding_to_the_vacancy_eV": {"count": 4, "mean": {"r²SCAN": 0.43, "PBEsol": 0.44, "RPBE": 0.42}, "r²SCAN's_range": [0.25, 0.6], "r²SCAN's_standard_error": 0.08, "methods'_agreement_beyond_0.05_eV": {"on_each_member's_sign": {"agree": 4, "disagree": 0}, "on_each_pair's_order": {"agree": 6, "disagree": 0}}}, "barrier_eV": {"count": 4, "mean": {"PBEsol": 0.62, "RPBE": 0.57}, "r²SCAN's_range": [0.16], "r²SCAN's_standard_error": 0.2, "methods'_agreement_beyond_0.05_eV": {"on_each_member's_sign": {"agree": 4, "disagree": 0}, "on_each_pair's_order": {"agree": 6, "disagree": 0}}}, "activation_over_the_host's_own_atom_eV": {"count": 4, "mean": {"r²SCAN": -0.77, "PBEsol": -0.77, "RPBE": -0.76}, "r²SCAN's_standard_error": 0.21, "methods'_agreement_beyond_0.05_eV": {"on_each_member's_sign": {"agree": 4, "disagree": 0}, "on_each_pair's_order": {"agree": 6, "disagree": 0}}}}}, "hops": [{"hop": 1, "cell": 1, "between_sites_of": "Ru", "barrier_eV": {"RPBE": 0.99}, "end_over_start_eV": {"r²SCAN": 0.51, "PBEsol": 0.49, "RPBE": 0.46}, "substitution_energy_eV": {"r²SCAN": 0.88, "PBEsol": 0.82, "RPBE": 0.87}, "binding_to_the_vacancy_eV": {"r²SCAN": 0.51, "PBEsol": 0.51, "RPBE": 0.5}, "activation_over_the_host's_own_atom_eV": {"PBEsol": -1.19}, "barrier_of_the_host's_own_atom_eV": {"PBEsol": 1.78, "RPBE": 1.57}, "vacancy's_formation_energy_with_no_guest_eV": {"r²SCAN": 1.56, "PBEsol": 1.79, "RPBE": 1.5}, "log10_of_the_hop's_rate_per_s": {"100 °C": {"r²SCAN": -1.7, "PBEsol": -2.0, "RPBE": -0.5, "spread": 1.5}, "400 °C": {"r²SCAN": 5.0, "PBEsol": 4.9, "RPBE": 5.7, "spread": 0.8}}, "in_r²SCAN": {"with_no_vacancy": {"distance_from_the_site_Å": 0.1, "neighbours": {"P": {"count": 1, "shortest_Å": 2.5, "mean_Å": 2.5}, "Ru": {"count": 11, "shortest_Å": 2.67, "mean_Å": 2.83}}, "charge_e": -0.42, "volume_Å³": 16.8, "moment_μB": 0.0}, "at_the_start": {"neighbours": {"P": {"count": 1, "shortest_Å": 2.54, "mean_Å": 2.54}, "Ru": {"count": 10, "shortest_Å": 2.61, "mean_Å": 2.83}}, "charge_e": -0.42, "volume_Å³": 18.0, "moment_μB": 0.0, "atoms_near": "P 0.62 -1.75 -1.74; Ru -1.00 1.90 -1.47; Ru 1.27 0.32 2.30; Ru -1.84 1.63 0.98; Ru 1.79 -1.92 0.44; Ru -0.72 -2.52 0.98; Ru -1.42 -0.68 -2.33; Ru 2.83 0.68 0.02; Ru -2.77 -0.97 0.22; Ru 1.41 1.63 -2.20; Ru -1.47 -0.25 2.83; P -0.19 2.02 2.72; Ru 2.74 -0.90 -2.11"}, "at_the_top": {"neighbours": {"P": {"count": 1, "shortest_Å": 2.86, "mean_Å": 2.86}, "Ru": {"count": 6, "shortest_Å": 2.51, "mean_Å": 2.67}}, "charge_e": -0.32, "volume_Å³": 18.6, "moment_μB": 0.0, "atoms_near": "Ru -1.59 0.79 -1.77; Ru 2.51 -0.51 -0.08; Ru 0.75 -0.87 2.30; Ru -2.49 0.43 0.76; Ru 1.11 0.49 -2.37; P -0.72 0.84 2.64; P 0.02 -2.57 -1.69; Ru 1.21 -2.84 0.32; P 0.71 3.23 0.37; Ru 2.50 1.17 2.03; Ru 2.61 2.18 -0.42; Ru -1.75 3.01 0.00; Ru -1.99 -1.71 -2.44"}, "moving_most_across_the_top": "the guest", "at_the_end": {"neighbours": {"P": {"count": 2, "shortest_Å": 2.58, "mean_Å": 2.63}, "Ru": {"count": 10, "shortest_Å": 2.61, "mean_Å": 2.84}}, "charge_e": -0.4, "volume_Å³": 17.8, "moment_μB": 0.0}, "jump_Å": 2.23, "neighbours_left_behind": 6, "other_atoms_that_moved_over_1_Å": [], "band": [[0.0, 0.0], [0.1, 0.06], [0.3, 0.19], [0.8, 0.72], [1.3], [1.8, 0.8], [2.1, 0.52], [2.2, 0.48], [2.2, 0.47]], "moved_with_spin": false, "rise_in_the_cell's_pressure_from_start_to_top_GPa": 0.41, "estimated_change_at_a_relaxed_volume_eV": {"barrier": 0.0}}}, {"hop": 2, "cell": 1, "between_sites_of": "Ru", "barrier_eV": {"r²SCAN": 0.16, "PBEsol": 0.13, "RPBE": 0.13}, "end_over_start_eV": {"r²SCAN": 0.09, "PBEsol": 0.02, "RPBE": 0.05}, "substitution_energy_eV": {"r²SCAN": 0.73, "PBEsol": 0.68, "RPBE": 0.73}, "binding_to_the_vacancy_eV": {"r²SCAN": 0.6, "PBEsol": 0.62, "RPBE": 0.59}, "activation_over_the_host's_own_atom_eV": {"r²SCAN": -1.0, "PBEsol": -0.98, "RPBE": -0.96}, "barrier_of_the_host's_own_atom_eV": {"r²SCAN": 0.57, "PBEsol": 0.5, "RPBE": 0.5}, "vacancy's_formation_energy_with_no_guest_eV": {"r²SCAN": 1.53, "PBEsol": 1.74, "RPBE": 1.46}, "log10_of_the_hop's_rate_per_s": {"100 °C": {"r²SCAN": 10.7, "PBEsol": 11.1, "RPBE": 11.1, "spread": 0.4}, "400 °C": {"r²SCAN": 11.9, "PBEsol": 12.1, "RPBE": 12.2, "spread": 0.3}}, "in_r²SCAN": {"with_no_vacancy": {"distance_from_the_site_Å": 0.1, "neighbours": {"Ru": {"count": 11, "shortest_Å": 2.59, "mean_Å": 2.78}}, "charge_e": -0.46, "volume_Å³": 17.1, "moment_μB": 0.0}, "at_the_start": {"neighbours": {"Ru": {"count": 9, "shortest_Å": 2.68, "mean_Å": 2.8}}, "charge_e": -0.36, "volume_Å³": 19.1, "moment_μB": 0.0, "cell's_moment_μB": 0.8, "atoms_near": "Ru 1.27 0.46 2.31; Ru -0.23 1.60 -2.15; Ru 0.36 -2.04 1.75; Ru -0.94 -2.50 -0.68; Ru -2.23 1.63 -0.17; Ru -2.08 -0.30 -1.90; Ru -1.39 -0.25 2.50; P 1.18 -0.14 -2.71; Ru 1.41 2.60 -0.18; Ru -0.67 2.28 1.78; Ru 1.38 -2.29 -2.14; Ru -3.37 -0.57 0.56"}, "at_the_top": {"neighbours": {"P": {"count": 1, "shortest_Å": 2.63, "mean_Å": 2.63}, "Ru": {"count": 8, "shortest_Å": 2.67, "mean_Å": 2.89}}, "charge_e": -0.29, "volume_Å³": 19.4, "moment_μB": 0.0, "cell's_moment_μB": 0.8, "atoms_near": "P 0.39 0.02 -2.60; Ru 0.55 0.66 2.53; Ru -0.40 -1.86 1.95; Ru -0.96 1.77 -1.87; Ru -1.66 -2.28 -0.41; Ru 0.71 2.78 0.04; Ru 0.66 -2.09 -1.92; Ru 2.47 -0.92 1.70; Ru -2.77 -0.14 -1.64; Ru -2.86 1.75 0.09; P 0.42 -3.33 0.18; Ru 1.86 1.79 -2.19; Ru -2.10 -0.06 2.70; Ru -1.36 2.45 2.01"}, "moving_most_across_the_top": "the guest", "at_the_end": {"neighbours": {"P": {"count": 1, "shortest_Å": 2.54, "mean_Å": 2.54}, "Ru": {"count": 10, "shortest_Å": 2.7, "mean_Å": 2.95}}, "charge_e": -0.29, "volume_Å³": 19.2, "moment_μB": 0.0, "cell's_moment_μB": 0.8}, "jump_Å": 1.41, "neighbours_left_behind": 4, "other_atoms_that_moved_over_1_Å": [], "band": [[0.0, 0.0], [0.2, 0.02], [0.6, 0.11], [0.8, 0.13], [0.9, 0.12], [1.2, 0.07], [1.4, 0.05]], "moved_with_spin": false, "rise_in_the_cell's_pressure_from_start_to_top_GPa": -0.39, "estimated_change_at_a_relaxed_volume_eV": {"barrier": -0.01}}}, {"hop": 3, "cell": 2, "between_sites_of": "Ru", "barrier_eV": {"PBEsol": 0.82, "RPBE": 0.75}, "end_over_start_eV": {"r²SCAN": 0.43, "PBEsol": 0.44, "RPBE": 0.44}, "substitution_energy_eV": {"r²SCAN": 0.7, "RPBE": 0.67}, "binding_to_the_vacancy_eV": {"r²SCAN": 0.36, "PBEsol": 0.33, "RPBE": 0.34}, "activation_over_the_host's_own_atom_eV": {"PBEsol": -0.17, "RPBE": -0.21}, "barrier_of_the_host's_own_atom_eV": {"r²SCAN": 0.67, "PBEsol": 0.65, "RPBE": 0.62}, "vacancy's_formation_energy_with_no_guest_eV": {"r²SCAN": 1.16, "PBEsol": 1.36, "RPBE": 1.12}, "log10_of_the_hop's_rate_per_s": {"100 °C": {"r²SCAN": 1.4, "PBEsol": 1.9, "RPBE": 2.7, "spread": 1.3}, "400 °C": {"r²SCAN": 6.8, "PBEsol": 7.0, "RPBE": 7.5, "spread": 0.7}}, "in_r²SCAN": {"with_no_vacancy": {"distance_from_the_site_Å": 0.2, "neighbours": {"P": {"count": 1, "shortest_Å": 2.42, "mean_Å": 2.42}, "Ru": {"count": 12, "shortest_Å": 2.7, "mean_Å": 2.91}}, "charge_e": -0.34, "volume_Å³": 17.1, "moment_μB": 0.0}, "at_the_start": {"neighbours": {"P": {"count": 1, "shortest_Å": 2.49, "mean_Å": 2.49}, "Ru": {"count": 8, "shortest_Å": 2.66, "mean_Å": 2.81}}, "charge_e": -0.34, "volume_Å³": 18.4, "moment_μB": 0.0, "atoms_near": "P 0.76 2.34 0.38; Ru 2.61 -0.05 0.52; Ru -0.27 -2.51 -1.15; Ru 1.11 -2.08 1.47; Ru -2.42 1.14 -0.76; Ru -1.17 -0.46 -2.48; Ru -1.68 -1.89 1.16; Ru 0.81 1.29 2.48; Ru -0.54 2.01 -2.24; P -2.69 -1.24 -0.82; Ru -1.29 2.74 1.24; Ru 2.01 2.22 -1.44; Ru -0.88 -0.76 3.27; Ru -3.03 0.67 1.72"}, "at_the_top": {"neighbours": {"P": {"count": 2, "shortest_Å": 2.5, "mean_Å": 2.68}, "Ru": {"count": 5, "shortest_Å": 2.56, "mean_Å": 2.7}}, "charge_e": -0.3, "volume_Å³": 18.4, "moment_μB": 0.0, "atoms_near": "P -0.23 2.35 0.82; Ru 2.06 0.77 1.30; Ru -1.78 0.10 -1.88; Ru 0.54 -1.53 2.15; Ru -1.84 -1.98 -0.13; P 0.14 -1.29 -2.55; Ru 0.68 1.03 -2.67; P 1.23 -2.72 0.23; P -3.21 -0.30 0.41; Ru 1.42 2.90 -0.58; Ru 2.91 0.90 -1.27; Ru -1.05 2.70 -1.65; Ru -2.80 1.86 -0.05"}, "moving_most_across_the_top": "the guest", "at_the_end": {"neighbours": {"P": {"count": 2, "shortest_Å": 2.46, "mean_Å": 2.49}, "Ru": {"count": 8, "shortest_Å": 2.57, "mean_Å": 2.8}}, "charge_e": -0.39, "volume_Å³": 17.8, "moment_μB": 0.0}, "jump_Å": 2.23, "neighbours_left_behind": 5, "other_atoms_that_moved_over_1_Å": [], "band": [[0.0, 0.0], [0.2, 0.09], [0.2, 0.24], [0.4, 0.48], [0.8], [1.8, 0.58], [2.2, 0.41], [2.2, 0.44]], "band's_warnings": ["neb_end_point"], "moved_with_spin": false, "rise_in_the_cell's_pressure_from_start_to_top_GPa": 0.37, "estimated_change_at_a_relaxed_volume_eV": {"barrier": 0.0}}}, {"hop": 4, "cell": 3, "between_sites_of": "Ru", "barrier_eV": {"r²SCAN": 0.46, "PBEsol": 0.44, "RPBE": 0.41}, "end_over_start_eV": {"r²SCAN": -0.47, "PBEsol": -0.61, "RPBE": -0.52}, "substitution_energy_eV": {"r²SCAN": 1.09, "PBEsol": 0.96, "RPBE": 1.06}, "binding_to_the_vacancy_eV": {"r²SCAN": 0.25, "PBEsol": 0.28, "RPBE": 0.25}, "activation_over_the_host's_own_atom_eV": {"r²SCAN": -0.79, "PBEsol": -0.75, "RPBE": -0.81}, "barrier_of_the_host's_own_atom_eV": {"r²SCAN": 1.0, "PBEsol": 0.92, "RPBE": 0.97}, "vacancy's_formation_energy_with_no_guest_eV": {"r²SCAN": 1.51, "PBEsol": 1.84, "RPBE": 1.46}, "log10_of_the_hop's_rate_per_s": {"100 °C": {"r²SCAN": 6.7, "PBEsol": 6.9, "RPBE": 7.4, "spread": 0.7}, "400 °C": {"r²SCAN": 9.7, "PBEsol": 9.8, "RPBE": 10.1, "spread": 0.4}}, "in_r²SCAN": {"with_no_vacancy": {"distance_from_the_site_Å": 0.1, "neighbours": {"P": {"count": 1, "shortest_Å": 2.44, "mean_Å": 2.44}, "Ru": {"count": 9, "shortest_Å": 2.58, "mean_Å": 2.72}}, "charge_e": -0.41, "volume_Å³": 16.2, "moment_μB": 0.0}, "at_the_start": {"neighbours": {"P": {"count": 1, "shortest_Å": 2.46, "mean_Å": 2.46}, "Ru": {"count": 9, "shortest_Å": 2.64, "mean_Å": 2.78}}, "charge_e": -0.39, "volume_Å³": 17.7, "moment_μB": 0.0, "atoms_near": "P 1.36 -1.13 1.71; Ru -1.03 -0.98 -2.22; Ru -1.26 2.29 -0.42; Ru -0.98 -0.63 2.40; Ru 1.15 -2.21 -1.03; Ru 1.69 2.19 -0.29; Ru 0.23 1.32 -2.45; Ru 2.49 0.10 -1.32; Ru 1.29 1.21 2.35; Ru -2.94 0.32 0.78; P -2.74 0.44 -1.45; Ru -1.44 1.95 2.20; Ru 0.09 -3.02 1.73"}, "at_the_top": {"neighbours": {"P": {"count": 2, "shortest_Å": 2.57, "mean_Å": 2.7}, "Ru": {"count": 6, "shortest_Å": 2.56, "mean_Å": 2.67}}, "charge_e": -0.28, "volume_Å³": 18.2, "moment_μB": 0.0}, "moving_most_across_the_top": "the guest", "at_the_end": {"neighbours": {"Ru": {"count": 10, "shortest_Å": 2.62, "mean_Å": 2.76}}, "charge_e": -0.38, "volume_Å³": 17.0, "moment_μB": 0.0}, "jump_Å": 2.39, "neighbours_left_behind": 6, "other_atoms_that_moved_over_1_Å": [], "band": [[0.0, 0.0], [0.1, 0.03], [0.4, 0.29], [0.9, 0.5], [1.4, 0.4], [1.9, 0.01], [2.2, -0.33], [2.4, -0.4], [2.4, -0.4], [2.4, -0.38], [2.4, -0.43]], "moved_with_spin": false, "rise_in_the_cell's_pressure_from_start_to_top_GPa": 0.02, "estimated_change_at_a_relaxed_volume_eV": {"barrier": 0.0}}}], "run_times": ["r²SCAN relaxations and elastic bands in our DFT code, for a hop into a vacancy, 4 runs (99 atoms): 25 to 40 s each on one H200.", "searches for lower electronic states, and single points in r²SCAN, PBEsol and RPBE, in our DFT code, 6 runs (99 to 100 atoms): 35 to 132 s each on one H200.", "a search for paths on the learned potential PET-MAD-S 1.6, 4 runs (99 atoms): 138 to 547 s each on 4 vCPUs (AMD EPYC, Intel Xeon).", "r²SCAN relaxations and elastic bands in our DFT code, for a hop into a vacancy, 4 runs (99 atoms): 27 to 66 s each on one H100.", "searches for lower electronic states, and single points in r²SCAN, PBEsol and RPBE, in our DFT code, 9 runs (99 to 100 atoms): 33 to 130 s each on one H100.", "r²SCAN relaxations in our DFT code, of a guest on the host's site, 4 runs (100 atoms): 143 to 364 s each on 8 vCPUs (AMD EPYC, Intel Xeon).", "r²SCAN relaxation of an element's crystal in our DFT code, 2 runs (1 to 2 atoms): 7 to 12 s each on 8 vCPUs (AMD EPYC).", "PBEsol relaxation of an element's crystal in our DFT code, 2 runs (1 to 2 atoms): 7 to 9 s each on 8 vCPUs (AMD EPYC).", "RPBE relaxation of an element's crystal in our DFT code, 2 runs (1 to 2 atoms): 7 to 8 s each on 8 vCPUs (AMD EPYC)."]}